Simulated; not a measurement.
{"formula": "Ag4Au3Zn4", "space_group": "Imm2", "property": "electric field gradients and quadrupole couplings", "method": {"name": "r²SCAN", "program": "dft", "known_error": "In our tests on 74 crystals, 83 quadrupole couplings of various elements lay typically 10% from the measured ones, and within 25% four times in five, though small ones can be far off."}, "notes": ["The gradients are for atoms at rest. Vzz is the tensor's principal value of largest size. A coupling is the size of eQVzz/h, for the isotope's tabulated quadrupole moment Q (Stone, IAEA, INDC(NDS)-0833, 2021). A site's number counts its element's sites in the structure's order. The gradients are calculated with harder PAW data than usual, which can change the gradients at elements other than Au by about a tenth.", "Spin–orbit coupling is left out, which can move the gradients at and beside Au. In our tests it moved some heavy elements' by next to nothing, and Bi's in Bi₂Se₃ by over half."], "caution": "Some of these results are doubtful; see the notes after them.", "structure": {"cell": {"a": 2.92, "b": 4.377, "c": 28.105}, "sites": [["Ag", "2a", 0, 0, 0], ["Ag", "2a", 0, 0, 0.1826], ["Ag", "2b", 0, 0.5, 0.309], ["Ag", "2b", 0, 0.5, 0.8627], ["Au", "2a", 0, 0, 0.4523], ["Au", "2a", 0, 0, 0.7174], ["Au", "2b", 0, 0.5, 0.5937], ["Zn", "2a", 0, 0, 0.5426], ["Zn", "2b", 0, 0.5, 0.1269], ["Zn", "2b", 0, 0.5, 0.4033], ["Zn", "2b", 0, 0.5, 0.7696]], "relaxed_in": "r²SCAN", "starting_structure": "a calculated one from the Alexandria database"}, "values": {"sites": {"Ag1": {"Vzz_1e21_V_per_m2": -2.72, "asymmetry": 0.82}, "Ag2": {"Vzz_1e21_V_per_m2": 2.18, "asymmetry": 0.79}, "Ag3": {"Vzz_1e21_V_per_m2": -2.9, "asymmetry": 0.74}, "Ag4": {"Vzz_1e21_V_per_m2": 3.71, "asymmetry": 0.18}, "Zn1": {"Vzz_1e21_V_per_m2": 7.01, "asymmetry": 0.28, "isotope": "67Zn", "quadrupole_coupling_size_MHz": 20.7, "highest_NQR_line_MHz": 6.11}, "Zn2": {"Vzz_1e21_V_per_m2": -2.41, "asymmetry": 0.37, "isotope": "67Zn", "quadrupole_coupling_size_MHz": 7.1, "highest_NQR_line_MHz": 2.08}, "Zn3": {"Vzz_1e21_V_per_m2": 5.45, "asymmetry": 0.62, "isotope": "67Zn", "quadrupole_coupling_size_MHz": 16.1, "highest_NQR_line_MHz": 4.53}, "Zn4": {"Vzz_1e21_V_per_m2": 5.33, "asymmetry": 0.0, "isotope": "67Zn", "quadrupole_coupling_size_MHz": 15.7, "highest_NQR_line_MHz": 4.72}}}, "ground_state": {"method": "r²SCAN", "program": "dft", "energy_above_hull_meV_per_atom": 41, "magnetic_order": "none"}, "notes_on_the_results": {"notes": ["At Au1, a coarser mesh of k-points changes the gradient by 18%.", "At Au2, a coarser mesh of k-points changes the gradient by 8%.", "At Au3, a coarser mesh of k-points changes the gradient by 22%.", "By Löwdin's projections, Au1's d orbitals hold 9.78 electrons, and dxy + dx²−y² − (dxz + dyz)/2 − dz² is +0.01, with z along the axis of Vzz; Au2's d orbitals hold 9.79 electrons, and dxy + dx²−y² − (dxz + dyz)/2 − dz² is −0.01, with z along the axis of Vzz; Au3's d orbitals hold 9.78 electrons, and dxy + dx²−y² − (dxz + dyz)/2 − dz² is −0.02, with z along the axis of Vzz. These counts move charge from anions to cations, so they compare only between sites with like neighbours, and to about 0.03 electron. A positive imbalance makes Vzz more positive, but uneven p orbitals, which aren't counted, often outweigh it.", "At Ag1, Ag2, Ag3, Ag4, Zn1, Zn2, Zn3 and Zn4, a coarser mesh of k-points may change the gradient by up to a quarter, or by 0.04 × 10²¹ V/m² where it is small.", "Where the asymmetry is near 1, Vzz's sign and axis say little."]}, "run_times": {"this_property": ["r²SCAN single point with electric field gradients (11 atoms, 1,152 k-points, 800 eV cutoff): 2.3 min on 16 vCPUs (Intel Xeon).", "r²SCAN single point with electric field gradients (11 atoms, 480 k-points, 800 eV cutoff): 5.4 min on 4 vCPUs (Intel Xeon).", "r²SCAN single point (11 atoms, 480 k-points): 2.6 min on 4 vCPUs (Intel Xeon).", "Together these used 69 vCPU-minutes."]}}